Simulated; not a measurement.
{"formula": "Li3BO3", "space_group": "P2_1/c", "property": "point defect", "of": {"defect": "interstitial H"}, "method": {"name": "HSE06 supercell at one k-point, with the atoms held where r²SCAN left them after a search in PBEsol, and corrected for its size", "program": "VASP 6.6.1, with our DFT code for the band gap and the permittivities, and pydefect 0.10.1 for the correction", "known_error": "Hydrogen's levels were 0.09 eV from measured ones on average in eight semiconductors, though in wide gaps it came out deep where a shallow state is also seen."}, "notes": ["Charges from +1 to −1 were calculated, in a supercell of 112 atoms whose images lie 9.5 Å apart. There, at one mean-value k-point, away from Γ, VASP relaxed eleven defect structures with PBEsol, and then, with r²SCAN, the best at each charge that the defect held. A relaxation stops, often at its first step in the second functional, once it is predicted to gain under 4 meV more in the first or 8 meV in the second, and that gain is counted. One that runs out of steps may have up to 50 meV left. The size correction (after Kumagai and Oba) uses a static permittivity of 5.3 to 8.5 by axis.", "Only its likeliest places were calculated, so a lower one may have been missed. Only the nearest neighbours are listed, so longer bonds may be left out.", "The remaining notes are on the crystal's structure and ground state.", "The gap in r²SCAN is typically 20 to 30% too narrow, by our tests."], "caution": "Some of these results are doubtful; see the notes after them.", "values": {"host_band_gap_eV": 7.27, "stable_charges": [1, -1], "transition_levels": [{"charges": "+1/-1", "above_valence_band_eV": 4.03, "below_conduction_band_eV": 3.24}]}, "structure": {"cell": {"a": 3.24, "b": 9.143, "c": 8.272, "beta": 101}, "sites": [["Li", "4e", 0.0087, 0.2324, 0.4826], ["Li", "4e", 0.2239, 0.0231, 0.8879], ["Li", "4e", 0.4076, 0.5729, 0.8671], ["B", "4e", 0.302, 0.1861, 0.2458], ["O", "4e", 0.1363, 0.1736, 0.7215], ["O", "4e", 0.2725, 0.0935, 0.1118], ["O", "4e", 0.4728, 0.1375, 0.4015]], "relaxed_in": "r²SCAN", "starting_structure": "a measured one from the Crystallography Open Database"}, "ground_state": {"method": "r²SCAN", "program": "our DFT code", "energy_above_hull_meV_per_atom": 0, "magnetic_order": "none"}, "notes_on_the_results": {"notes": ["VASP then ran HSE06 on three of the defect's structures and on the perfect cell, with the atoms held. Those are the states that were stable in r²SCAN or might become so, and the hybrid hasn't tested any other charge. The valence-band top is the perfect cell's highest level, moved by r²SCAN's step from its k-point to the true top, and the gap of 7.3 eV is HSE06's by our DFT code.", "As the Fermi level rises through the gap, the defect's charge goes from +1 to −1. (+1/−1) lies 4.03 eV above the valence-band top and 3.24 eV below the conduction-band bottom. It takes more than one electron at once (negative U), and there the charge 0 lies 1.13 eV higher.", "Counting from the valence-band top, the study from r²SCAN's energies, in the same gap, has (+1/−1) at 3.98 eV.", "At a charge of +1, it has 1 O at 1.09 Å. At a charge of −1, it has 1 B at 1.26 Å and 1 Li at 1.92 Å.", "HSE06 often makes so wide a gap too narrow, by a few tenths of an eV or, in the widest, by over 2 eV, so levels may lie further from one edge or both than is given, and one just inside the true gap may be missed."]}, "run_times": {"this_property": ["Our DFT code, r²SCAN single point (28 atoms, 48 k-points): 10 s on 4 vCPUs (AMD EPYC).", "Our DFT code, HSE06 single point (28 atoms, 20 k-points): 38 s on 16 vCPUs (AMD EPYC).", "Our DFT code, r²SCAN single point with band energies (28 atoms, 108 k-points, bands at 4 k-points): 7 s on 16 vCPUs (AMD EPYC).", "Our DFT code, r²SCAN DFPT Γ-point phonons, permittivity and Born charges with their ground state (28 atoms, 48 k-points, further k-points of its own for the field's response): 37 s on 16 vCPUs (AMD EPYC).", "pydefect, finite-size charge corrections, 13 runs: 2 to 3 s each on 4 vCPUs, summing to 28 s.", "Its runs, timed or not, include those on the perfect crystal, and the semilocal search for the defect's structures."]}}